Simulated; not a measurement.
{"formula": "TiNbMn2", "space_group": "Fm-3m", "property": "relaxed structure and formation energy", "method": {"name": "r²SCAN", "program": "dft", "known_error": "On magnetic metals in our tests, it missed measured formation enthalpies by 0.08 eV per atom and volumes by 2% on average. Its competing phases and elements may have used any of our builds. Put on one zero, their energies agreed within 0.13 meV per atom in nine of ten, but about one magnetic run in fifty ended in another state."}, "notes": ["A learned potential took the relaxation's first steps, and DFT finished it. No distortion of lower symmetry was looked for, except any that an order of spins or orbitals brings, so the crystal may be unstable against one.", "In our tests the cohesive energies of 22 transition metals missed by 0.4 eV per atom on average, and a compound carries its elements' errors in proportion.", "The states at the Fermi level are averaged over about 0.1 eV.", "The formation energy is relative to ω-Ti (lower in r²SCAN than its usual form), bcc Nb and antiferromagnetic δ-Mn (lower in r²SCAN than its usual form).", "Our list of phases has no other structure of this formula, so none was compared.", "r²SCAN can give a metal moments that are too large, or that the real one lacks, and can choose the wrong order."], "values": {"formation_energy_eV_per_atom": -0.065, "energy_above_hull_meV_per_atom": 36, "cohesive_energy_eV_per_atom": 4.46, "band_gap_eV": 0.0, "states_at_fermi_level_per_eV_per_atom": 0.48, "unenhanced_sommerfeld_coefficient_mJ_per_K2_per_mol_of_atoms": 1.13, "density_g_per_cm3": 7.6, "volume_Å3_per_atom": 13.69, "magnetic_order": "ferrimagnetic", "kind_of_order_is_decided_in_this_method": true, "net_moment_μB_per_formula_unit": 0.61, "dimensions_of_bonding": 3, "is_polar": false, "nearest_neighbours_Å": {"Nb–Mn": 2.61, "Ti–Mn": 2.61}, "neighbours": {"Ti": "8 Mn at 2.61 Å and 6 Nb at 3.01 Å", "Nb": "8 Mn at 2.61 Å and 6 Ti at 3.01 Å", "Mn": "4 Ti at 2.61 Å, 4 Nb at 2.61 Å and 6 Mn at 3.01 Å"}, "lowest_mixture_of_other_formulas": [{"formula": "TiMn2", "space_group": "P6_3/mmc", "share_of_atoms": 0.75, "formation_energy_eV_per_atom": -0.134, "structure_is_from": "the Materials Project"}, {"formula": "Nb", "share_of_atoms": 0.25}], "energy_above_that_mixture_meV_per_atom": 36}, "structure": {"cell": {"a": 6.028}, "sites": [["Ti", "4a", 0, 0, 0], ["Nb", "4b", 0.5, 0.5, 0.5], ["Mn", "8c", 0.25, 0.25, 0.25]], "relaxed_in": "r²SCAN", "before_relaxation": {"source": "a calculated one from the Open Quantum Materials Database", "space_group": "Fm-3m", "cell": {"a": 6.022}, "sites": [["Ti", "4a", 0, 0, 0], ["Nb", "4b", 0.5, 0.5, 0.5], ["Mn", "8c", 0.25, 0.25, 0.25]]}}, "notes_on_the_results": {"notes": ["The hull is built from a list of measured and predicted phases of these elements, in the same method. Most of those were relaxed by a learned potential and then loosely by DFT, which in a few left the potential's cell as it was. Where a further search of such a phase's structure and magnetic order ended lower and lowers the hull, that result counts.", "The relaxed crystal is itself among the listed phases, one built by analogy with a form of TiTaMn₂."]}, "run_times": {"relaxation_and_ground_state": ["The learned potential PET-OMat, first guess at the structure, which DFT may not use (4 atoms): 7 s on 4 vCPUs (AMD EPYC).", "r²SCAN single point, 9 runs (4 atoms, spin-polarised): from 9 s (6×6×6 k-mesh) to 88 s (8×8×8 k-mesh, light settings) on 4 vCPUs, summing to 3.3 min.", "r²SCAN relaxation (4 atoms, 9×9×9 k-mesh, spin-polarised, 5 steps): 10 s on 4 vCPUs (AMD EPYC).", "r²SCAN relaxation (4 atoms, 16×16×16 k-mesh, spin-polarised, 4 steps): 14 s on 16 vCPUs (AMD EPYC).", "r²SCAN single point, 10 runs (light settings): from 6 s (4 atoms, 8×8×8 k-mesh) to 24 s (8 atoms, 256 k-points, spin-polarised) on 4 vCPUs, summing to 2.6 min.", "r²SCAN single point with band energies (4 atoms, 16×16×16 k-mesh, bands at 145 k-points, spin-polarised): 21 s on 4 vCPUs (AMD EPYC).", "Together these used 30 vCPU-minutes."]}}